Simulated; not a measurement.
{"formula": "CdFe2PaO6", "space_group": "P1", "property": "electric field gradients and quadrupole couplings", "method": {"name": "r²SCAN+U (U = 2.5 eV on Fe)", "program": "dft", "known_error": "In our tests on 74 crystals, none a known magnet or with a U, 83 quadrupole couplings lay typically 10% from the measured ones, but small ones can be far off, and in four salts with nearly degenerate d orbitals Fe's Mössbauer splittings were mostly 1.6 to 3 times too large."}, "notes": ["The gradients are for atoms at rest. Vzz is the tensor's principal value of largest size. A coupling is the size of eQVzz/h, for the isotope's tabulated quadrupole moment Q (Stone, IAEA, INDC(NDS)-0833, 2021). A site's number counts its element's sites in the structure's order.", "Spin–orbit coupling is left out, which can move the gradients at and beside Pa. In our tests it moved some heavy elements' by next to nothing, and Bi's in Bi₂Se₃ by over half.", "The gradients are those of the magnetic state, whose order, uneven filling of the orbitals or slight distortion can give a site a gradient or an asymmetry that the structure's symmetry forbids. Where it makes a site's atoms differ, the largest is given. An NQR line leaves out the hyperfine field of that order, which would split it.", "The remaining notes are on the crystal's structure and ground state.", "Few compounds of Pa have been made, so a missing competing phase is likelier than usual.", "In our tests on oxides, the gap in r²SCAN with a U missed measured ones by 0.5 eV on average, and was about as often too wide as too narrow.", "r²SCAN+U can choose the wrong magnetic order, or give one to a crystal that really has none."], "caution": "Some of these results are doubtful; see the notes after them.", "structure": {"cell": {"a": 5.464, "b": 5.479, "c": 5.675, "alpha": 91.34, "beta": 117.64, "gamma": 119.37}, "sites": [["Cd", "1a", 0, 0, 0], ["Fe", "1a", 0.4375, 0.2172, 0.6527], ["Fe", "1a", 0.4502, 0.722, 0.1724], ["Pa", "1a", 0.0221, 0.5102, 0.5322], ["O", "1a", 0.274, 0.8322, 0.3665], ["O", "1a", 0.2812, 0.9385, 0.8457], ["O", "1a", 0.5038, 0.5699, 0.8555], ["O", "1a", 0.5387, 0.4316, 0.3762], ["O", "1a", 0.907, 0.3379, 0.844], ["O", "1a", 0.9461, 0.1009, 0.3745]], "relaxed_in": "r²SCAN+U (U = 2.5 eV on Fe)", "starting_structure": "a calculated one from the Alexandria database"}, "values": {"sites": {"Cd": {"Vzz_1e21_V_per_m2": 5.49, "asymmetry": 0.44}, "Fe1": {"Vzz_1e21_V_per_m2": 2.2, "asymmetry": 0.47}, "Fe2": {"Vzz_1e21_V_per_m2": 16.0, "asymmetry": 0.33}, "Pa": {"Vzz_1e21_V_per_m2": null}, "O1": {"Vzz_1e21_V_per_m2": 3.19, "asymmetry": 0.34, "Vzz_axis": "at 23° to its shortest bond (to Fe)", "isotope": "17O", "quadrupole_coupling_size_MHz": 1.98, "highest_NQR_line_MHz": 0.58}, "O2": {"Vzz_1e21_V_per_m2": -2.83, "asymmetry": 0.75, "Vzz_axis": "at 83° to its shortest bond (to Fe)", "isotope": "17O", "quadrupole_coupling_size_MHz": 1.75, "highest_NQR_line_MHz": 0.482}, "O3": {"Vzz_1e21_V_per_m2": -2.8, "asymmetry": 0.73, "Vzz_axis": "at 81° to its shortest bond (to Fe)", "isotope": "17O", "quadrupole_coupling_size_MHz": 1.73, "highest_NQR_line_MHz": 0.479}, "O4": {"Vzz_1e21_V_per_m2": 3.44, "asymmetry": 0.25, "Vzz_axis": "at 18° to its shortest bond (to Fe)", "isotope": "17O", "quadrupole_coupling_size_MHz": 2.13, "highest_NQR_line_MHz": 0.632}, "O5": {"Vzz_1e21_V_per_m2": -2.79, "asymmetry": 0.92, "Vzz_axis": "at 83° to its shortest bond (to Fe)", "isotope": "17O", "quadrupole_coupling_size_MHz": 1.73, "highest_NQR_line_MHz": 0.463}, "O6": {"Vzz_1e21_V_per_m2": 3.12, "asymmetry": 0.61, "Vzz_axis": "at 20° to its shortest bond (to Fe)", "isotope": "17O", "quadrupole_coupling_size_MHz": 1.93, "highest_NQR_line_MHz": 0.545}}}, "ground_state": {"method": "r²SCAN+U", "program": "dft", "energy_above_hull_meV_per_atom": 83, "magnetic_order": "ferrimagnetic"}, "notes_on_the_results": {"notes": ["In 10²¹ V/m², Vzz comes out as +45.1 (asymmetry 0.14) at Pa. That isn't given as a value, since the f shell may be partly filled, and this calculation can't be relied on for which of its orbitals are filled.", "By Löwdin's projections, O1's p orbital along the axis of Vzz holds 1.66 electrons, and the two across it 1.70 each on average; O4's p orbital along the axis of Vzz holds 1.65 electrons, and the two across it 1.69 each on average; O6's p orbital along the axis of Vzz holds 1.66 electrons, and the two across it 1.69 each on average. These counts move charge from anions to cations, so they compare only between sites with like neighbours, and to about 0.03 electron. In our tests an imbalance of under 0.2 electron followed the gradient poorly.", "Where the asymmetry is near 1, Vzz's sign and axis say little.", "The remaining notes are on the crystal's structure and ground state.", "The electrons with a U may settle in several states, and this is the lowest that a search found in this cell."]}, "run_times": {"this_property": ["r²SCAN+U single point with electric field gradients (10 atoms, 7×7×7 k-mesh, spin-polarised): 60 s on 16 vCPUs (Intel Xeon).", "r²SCAN+U single point (10 atoms, 7×7×7 k-mesh, spin-polarised): 94 s on 16 vCPUs (Intel Xeon).", "Together these used 41 vCPU-minutes."]}}